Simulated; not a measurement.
{"formula": "UTcC2", "space_group": "Pnma", "property": "orbital make-up of the electronic states", "method": {"name": "r²SCAN, with Löwdin's projections of the states", "program": "our DFT code", "known_error": "In our tests on 61 crystals, our DFT code and VASP agreed within 0.05 eV on a centre and 1 point on a share nine times in ten, but another choice of orbitals often changes a share by 10 to 60% of itself, and typically moves a centre by 0.1 eV, or by 0.3 for an early metal's d and 0.7 for a metal's p."}, "notes": ["Our DFT code projects the states on free atoms' orbitals, made orthogonal by Löwdin's method, and our own script averages over energy, so counts and shares are approximate.", "A shell's centre is the mean energy of the middle 80% of its filled states, over all its element's atoms, and its marks are the means around their 10% and 90% points. Its count includes its share of the bonds, so a formally empty shell has one too.", "Energies are from the Fermi level, and states are counted down to −12 eV, or −17 for U 6d and C 2p. A shell may have gaps between its marks, so its centre is a mean and needn't be a level. Weight in a distant band can pull a mark far out, and the centre too.", "In reality the 5f states of U are much changed by spin–orbit coupling and by correlation, which are left out, so their figures are only a rough guide.", "Densities of states are of both spins, and are converged to about 5%, except beside narrow peaks and in dips. Those at the Fermi level are averaged over about 0.1 eV, so beside a steep edge they take in its tail.", "The rest of the states lies in shells that aren't named, such as most elements' outer s, or in no orbital, as between the atoms. Most metals' empty p shells aren't projected on, so their neighbours' counts and shares take in part of that weight.", "The d shell of U is wide enough to take in part of the neighbours' states, so its weight in the filled states and at the Fermi level can be too high.", "The remaining notes are on the crystal's structure and ground state.", "A partly filled 5f shell has several states in r²SCAN, and a calculation can end in one that is up to 0.1 eV per atom above the lowest, with another gap and another ranking of the magnetic orders. In our tests, r²SCAN's volumes for metals with moments on uranium ran from 4% too small to 7% too large. In our tests against measurement, r²SCAN bound uranium's carbides too weakly, by 0.05 to 0.3 eV per atom, and most where they have least carbon.", "DFT can miss strong correlation in the 5f bands of uranium, so the real states at the Fermi level may be quite different.", "r²SCAN can give a metal moments that are too large, or that the real one lacks, and can choose the wrong order."], "caution": "The crystal's structure or ground state is in some doubt; see the notes after the results.", "structure": {"cell": {"a": 5.631, "b": 3.192, "c": 10.964}, "sites": [["U", "4c", 0.081, 0.25, 0.1421], ["Tc", "4c", 0.4227, 0.25, 0.8981], ["C", "4c", 0.1624, 0.25, 0.7572], ["C", "4c", 0.2405, 0.25, 0.4926]], "relaxed_in": "r²SCAN", "starting_structure": "a calculated one from the Materials Project"}, "values": {"filled_shells": {"U 6d": {"electrons_per_atom": 2.7, "centre_eV": null, "lower_mark_eV": null, "upper_mark_eV": -1.3}, "U 5f": {"electrons_per_atom": 2.8, "centre_eV": -1.34, "lower_mark_eV": -4.4, "upper_mark_eV": -0.2}, "Tc 4d": {"electrons_per_atom": 5.7, "centre_eV": -3.69, "lower_mark_eV": -7.4, "upper_mark_eV": -0.9}, "C 2p": {"electrons_per_atom": 2.9, "centre_eV": -3.87, "lower_mark_eV": -5.9, "upper_mark_eV": -1.5}}, "states_at_the_fermi_level_per_eV_per_atom": 0.5, "mean_states_per_eV_per_atom_in_ranges_from_the_fermi_level": {"−1.5 to 0 eV": 0.6, "−0.3 to 0 eV": 0.53, "0 to 0.3 eV": 0.81, "0 to 1.5 eV": 1.35}, "shares_at_the_fermi_level_percent": {"U 5f": 59, "Tc 4d": 26, "C 2p": 7, "U 6d": 6, "the rest": 2}, "states_at_the_fermi_level_per_eV_per_atom_of_its_element": {"U 6d": 0.12, "U 5f": 1.17, "Tc 4d": 0.52, "C 2p": 0.07}}, "ground_state": {"method": "r²SCAN", "program": "our DFT code", "energy_above_hull_meV_per_atom": 0, "magnetic_order": "ferromagnetic"}, "notes_on_the_results": {"notes": ["Part of U 6d lies far down, among the s bands, which pull its lower mark down to −11.3 eV, and can pull its centre too, which comes out at −4.93 eV, so neither is given as a value.", "Within 1.5 eV of the Fermi level the density of states, per eV and atom and averaged over about 0.1 eV, is highest (1.81) at the upper end of that range. Within 1.5 eV of the Fermi level it is lowest (0.45) at −0.10 eV.", "The remaining notes are on the crystal's structure and ground state.", "The ground state's moments on uranium are the spins alone, without the orbital moments that spin–orbit coupling brings. The real moments on uranium, and their order, may be quite different, and in many such metals they vanish."]}, "run_times": {"this_property": ["Our DFT code, r²SCAN single point with density of states (16 atoms, 308 k-points, 1,512-point k-mesh for the density of states, spin-polarised): 92 s on 16 vCPUs (AMD EPYC)."]}}